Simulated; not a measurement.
{"formula": "K4Fe3F12", "space_group": "C2/m", "property": "phonon spectrum", "method": {"name": "harmonic phonons by finite displacements in r²SCAN+U", "program": "Our DFT code for the forces and phonopy 4.13 for the interpolation, with our own scripts for the force constants and sums", "known_error": "In our tests of r²SCAN, 11 of 136 crystals with a measured structure had an imaginary mode, and in 7 crystals whose lowest mode was at 20i to 73i cm⁻¹, VASP's lay within 9 cm⁻¹ of it."}, "notes": ["The force constants are from frozen waves at 6 distinct wavevectors, on a superlattice that is at least 11 Å across.", "The LO–TO splitting is from Born charges and ε∞ found by perturbation theory in our DFT code with PBEsol+U, on the crystal as relaxed in PBEsol+U, with a U of 3.5 eV on Fe, so the longitudinal modes and the highest frequency are less sure than the rest.", "The optical frequencies at Γ are without the shift of the longitudinal modes.", "The zone's boundary is listed only where a wave doubles the cell.", "The forces are those of its calculated ferrimagnetic order at 0 K.", "The dispersion's lines are in the reciprocal axes of the conventional cell, and run from Γ up to the wave that doubles the primitive cell. A point with * is interpolated, which is least sure for the lowest branches, and can make a real mode imaginary. At ζ = 0 the longitudinal modes have their shift for that direction.", "A negative frequency is an imaginary one.", "Wavevectors q are in the reciprocal axes of the conventional cell.", "The remaining notes are on the crystal's structure and ground state.", "In our tests on five chlorides and bromides, the gap in r²SCAN with a U was up to 1.5 eV too narrow. We have tested no fluoride, whose gap may be several eV too narrow.", "r²SCAN+U can choose the wrong magnetic order, or give one to a crystal that really has none.", "With a U, an order of the d orbitals can distort a crystal far more than it really does."], "caution": "Some of these results are doubtful; see the notes after them.", "values": {"has_imaginary_modes": true, "most_imaginary_frequency_cm-1": -201, "most_imaginary_at": "q = (1, 0, 1/2)", "highest_frequency_cm-1": 585, "optical_frequencies_at_gamma_cm-1": [-181, 32, 77, 78, 81, 91, 92, 93, 106, 107, 113, 116, 118, 120, 125, 138, 140, 141, 145, 148, 149, 150, 155, 176, 183, 184, 185, 186, 214, 229, 234, 246, 246, 246, 255, 255, 256, 258, 259, 265, 267, 276, 311, 355, 395, 413, 458, 503, 505, 511, 513, 536, 568, 579], "highest_longitudinal_frequency_at_gamma_cm-1": 585, "frequencies_at_zone_boundary_cm-1": {"q = (1, 0, 1/2)": [-201, 58, 80, 81, 84, 90, 93, 93, 94, 106, 107, 110, 110, 120, 123, 126, 129, 134, 135, 142, 144, 147, 147, 151, 157, 162, 173, 182, 182, 195, 195, 202, 204, 230, 231, 234, 234, 246, 247, 269, 269, 276, 277, 291, 292, 322, 381, 411, 420, 464, 484, 507, 510, 537, 554, 564, 581], "q = (1, 0, 0)": [-200, 61, 80, 84, 85, 92, 92, 93, 96, 102, 105, 113, 115, 121, 121, 123, 127, 130, 131, 134, 140, 145, 145, 157, 165, 168, 170, 183, 191, 193, 194, 197, 204, 222, 230, 231, 236, 241, 256, 269, 270, 278, 278, 288, 298, 318, 382, 411, 434, 451, 481, 503, 515, 550, 560, 562, 567], "q = (0, 0, 1/2)": [-182, 39, 39, 56, 60, 60, 61, 62, 76, 85, 99, 108, 109, 110, 118, 119, 120, 125, 139, 139, 143, 148, 148, 149, 152, 168, 171, 174, 176, 200, 203, 228, 232, 237, 240, 242, 247, 256, 257, 258, 258, 266, 268, 270, 301, 305, 355, 395, 413, 506, 507, 508, 510, 524, 535, 580, 584], "q = (1/2, 1/2, 0)": [-71, 61, 79, 84, 87, 90, 92, 93, 97, 105, 106, 108, 118, 122, 125, 128, 130, 136, 136, 142, 144, 149, 151, 157, 158, 171, 178, 182, 194, 200, 201, 202, 220, 225, 232, 234, 234, 246, 251, 265, 277, 279, 279, 291, 293, 323, 384, 389, 397, 469, 484, 506, 511, 539, 553, 565, 582], "q = (1/2, 1/2, 1/2)": [-38, 64, 80, 84, 85, 88, 92, 94, 96, 102, 105, 112, 114, 120, 123, 127, 128, 132, 135, 136, 145, 147, 150, 155, 166, 172, 184, 187, 191, 196, 198, 210, 220, 226, 229, 231, 235, 240, 258, 261, 278, 278, 281, 298, 300, 320, 384, 397, 402, 457, 481, 504, 514, 550, 561, 563, 566]}, "dispersion_cm-1": {"(ζ, 0, 0)": {"ζ = 0": [-181, 0, 0, 0, 32, 77, 78, 81, 91, 93, 96, 106, 111, 113, 116, 118, 120, 126, 138, 140, 145, 147, 149, 150, 155, 164, 176, 183, 184, 186, 186, 215, 234, 239, 246, 247, 255, 255, 256, 258, 258, 265, 267, 275, 283, 311, 355, 409, 413, 462, 503, 505, 513, 536, 564, 579, 581], "ζ = 1/2*": [-192, 46, 51, 59, 77, 82, 86, 89, 92, 98, 104, 106, 109, 114, 118, 122, 123, 128, 136, 138, 143, 144, 147, 153, 157, 167, 173, 184, 185, 192, 193, 207, 217, 232, 234, 238, 246, 248, 251, 263, 266, 272, 274, 287, 292, 314, 366, 412, 425, 451, 502, 510, 514, 533, 561, 569, 575], "ζ = 1": [-200, 61, 80, 84, 85, 92, 92, 93, 96, 102, 105, 113, 115, 121, 121, 123, 127, 130, 131, 134, 140, 145, 145, 157, 165, 168, 170, 183, 191, 193, 194, 197, 204, 222, 230, 231, 236, 241, 256, 269, 270, 278, 278, 288, 298, 318, 382, 411, 434, 451, 481, 503, 515, 550, 560, 562, 567]}, "(0, ζ, 0)": {"ζ = 0": [-181, 0, 0, 0, 32, 77, 78, 81, 92, 93, 98, 107, 110, 113, 116, 118, 120, 125, 138, 141, 145, 148, 149, 150, 155, 165, 176, 183, 185, 186, 186, 214, 229, 242, 246, 247, 255, 255, 256, 257, 259, 265, 267, 276, 282, 311, 355, 395, 429, 458, 503, 505, 511, 536, 568, 579, 582], "ζ = 1/2*": [-73, 76, 76, 86, 88, 92, 93, 98, 100, 105, 106, 112, 113, 114, 121, 123, 125, 131, 141, 141, 143, 149, 149, 156, 169, 174, 177, 187, 188, 198, 202, 208, 208, 228, 234, 236, 242, 245, 251, 256, 268, 279, 285, 290, 303, 317, 367, 386, 420, 456, 484, 511, 521, 541, 558, 563, 571], "ζ = 1": [-200, 61, 80, 84, 85, 92, 92, 93, 96, 102, 105, 113, 115, 121, 121, 123, 127, 130, 131, 134, 140, 145, 145, 157, 165, 168, 170, 183, 191, 193, 194, 197, 204, 222, 230, 231, 236, 241, 256, 269, 270, 278, 278, 288, 298, 318, 382, 411, 434, 451, 481, 503, 515, 550, 560, 562, 567]}, "(0, 0, ζ)": {"ζ = 0": [-181, 0, 0, 0, 32, 77, 78, 81, 91, 92, 93, 106, 107, 113, 116, 118, 120, 138, 140, 141, 145, 145, 149, 150, 151, 155, 176, 183, 184, 185, 186, 229, 234, 236, 246, 246, 247, 255, 255, 256, 258, 265, 267, 271, 291, 311, 355, 395, 413, 503, 505, 511, 513, 520, 536, 579, 585], "ζ = 1/4*": [-182, 24, 24, 38, 41, 70, 72, 75, 79, 89, 103, 107, 109, 110, 117, 118, 123, 126, 140, 140, 145, 147, 147, 149, 151, 163, 174, 176, 177, 194, 197, 229, 234, 237, 242, 243, 248, 255, 256, 257, 258, 265, 267, 271, 295, 309, 355, 395, 413, 504, 505, 510, 511, 522, 535, 579, 584], "ζ = 1/2": [-182, 39, 39, 56, 60, 60, 61, 62, 76, 85, 99, 108, 109, 110, 118, 119, 120, 125, 139, 139, 143, 148, 148, 149, 152, 168, 171, 174, 176, 200, 203, 228, 232, 237, 240, 242, 247, 256, 257, 258, 258, 266, 268, 270, 301, 305, 355, 395, 413, 506, 507, 508, 510, 524, 535, 580, 584]}}, "density_of_states": {"bin_width_cm-1": 40, "percent_of_modes": [0, 5, 19, 17, 11, 9, 11, 6, 1, 3, 2, 2, 5, 4, 4], "percent_imaginary": 1.8}, "mean_frequency_cm-1": null, "zero_point_energy_meV_per_atom": null, "vibrational_entropy_J_per_K_mol_atoms": null, "isochoric_heat_capacity_J_per_K_mol_atoms": null}, "structure": {"cell": {"a": 9.963, "b": 5.758, "c": 9.838, "beta": 109.31}, "sites": [["K", "4i", 0.1392, 0, 0.4152], ["K", "4i", 0.2854, 0, 0.8628], ["Fe", "2a", 0, 0, 0], ["Fe", "4i", 0.42, 0, 0.2568], ["F", "4i", 0.2177, 0, 0.1217], ["F", "4i", 0.3838, 0, 0.6419], ["F", "8j", 0.0438, 0.2611, 0.8792], ["F", "8j", 0.1274, 0.2553, 0.6415]], "relaxed_in": "r²SCAN+U (U = 2.5 eV on Fe)", "starting_structure": "a measured one from the Crystallography Open Database"}, "ground_state": {"method": "r²SCAN+U", "program": "our DFT code", "energy_above_hull_meV_per_atom": 0, "magnetic_order": "ferrimagnetic", "kind_of_order_is_decided_in_this_method": false}, "notes_on_the_results": {"notes": ["There are imaginary modes at 6 of the 6 wavevectors that were calculated. The lowest calculated mode is 201i cm⁻¹ at q = (1, 0, 1/2). It has 99% of its kinetic energy on F. F moves furthest. So the crystal would distort at 0 K, unless zero-point motion prevents it. Heat can make such a structure stable, which harmonic phonons can't show.", "The sums over the modes don't count as values, since they need every mode to be real. With every imaginary mode, which is 1.8% of all, taken as a real one of the same size, the sums over the zone give a mean frequency of 231 cm⁻¹, a zero-point energy of 43.0 meV per atom, and at 298 K an entropy of 28.6 and a heat capacity of 22.0 J/(K·mol of atoms). The lowest gap in the spectrum runs from 323 to 355 cm⁻¹.", "Its d or f orbitals are ordered, and how its modes split depends on which of their states the search found.", "The remaining notes are on the crystal's structure and ground state.", "The crystal's structure is within 0.1 Å of space group R-3m.", "The crystal's relaxation began in space group R-3m with 19 atoms in the primitive cell, and didn't keep that symmetry.", "The magnetic order is undecided, since the lowest states are too close to rank with confidence."]}, "run_times": {"this_property": ["Our DFT code, r²SCAN+U single point, 151 runs (spin-polarised): from 21 s (19 atoms, 120 k-points) to 3.6 min (38 atoms, 60 k-points) on 16 vCPUs (AMD EPYC), summing to 5.6 h.", "Our DFT code, PBEsol+U single point, 4 runs (19 atoms, spin-polarised): from 11 s (24 k-points, light settings) to 22 s (32 k-points) on 4 vCPUs (AMD EPYC), summing to 61 s.", "Our DFT code, PBEsol+U search for the lowest filling of the orbitals, 2 runs (19 atoms, 15 k-points, spin-polarised, light settings): 12 to 50 s each on 4 vCPUs (AMD EPYC).", "Our DFT code, PBEsol+U relaxation, 2 runs (19 atoms, spin-polarised): 20 s (32 k-points, 8 steps) and 25 s (192 k-points, 2 steps) on 16 vCPUs (AMD EPYC).", "Our DFT code, PBEsol+U single point with band energies, 2 runs (19 atoms, 192 k-points, spin-polarised): 21 s (bands at 18 k-points) and 26 s (bands at 89 k-points) on 16 vCPUs (AMD EPYC).", "Our DFT code, PBEsol+U DFPT permittivity and Born charges with their ground state (19 atoms, 64 k-points, further k-points of its own for the field's response, spin-polarised): 2.1 min on 16 vCPUs (AMD EPYC).", "phonopy, phonon spectrum and thermal properties from given force constants (19 atoms): 6 s on 4 vCPUs (AMD EPYC).", "phonopy, phonon density of states from given force constants (19 atoms): 3 s on 4 vCPUs (AMD EPYC).", "phonopy, phonon dispersion from given force constants (19 atoms): 2 s on 4 vCPUs (AMD EPYC).", "Together these used 91 vCPU-hours."]}}